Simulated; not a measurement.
{"series": "desorption of a radical, as the face changes (reaction: H* → H(g); crystal: 4H-SiC; cover of the other sites: H; other atom's group: H)", "what_changes": "the face", "about": "These values are gathered from the members' own records, and the series may have further members that aren't given here. A pair of members is compared in the methods that have both. The methods disagree on it if two put it in opposite orders, each by more than any stated margin, and it's otherwise too close to tell if one is within that margin. Signs are counted likewise. A percentage is null where the mean size is within the margin. Agreement between methods doesn't show that they're right.", "quantities": [{"quantity": "the desorption energy, in eV", "methods_and_checks": ["Plane-wave PAW DFT on slabs in the DFT code, with no zero-point terms. A learned potential proposed the structures, r²SCAN+rVV10 converged them, and any other method is a single point on those. Too few measurements were found to check this sort of step. Against the measured barrier to methyl's desorption from GaAs(001), whose face and coverage needn't be ours, r²SCAN+rVV10 was 0.37 eV too low (19% of its size). On the same structures the error was 0.26 eV (13%) in HSE06-D3(BJ), 0.36 eV (18%) in rev-vdW-DF2, 0.74 eV (38%) in RPBE. RPBE has no dispersion term, so can put a state that dispersion binds, as it does a large adsorbed molecule, far too high. The methods' agreement is therefore also counted without it."], "members": [{"member": "(000-1) with bilayer steps, at a surface Si atom at a step's edge", "r²SCAN+rVV10": 3.9, "HSE06-D3(BJ)": 3.93, "rev-vdW-DF2": 3.97, "RPBE": 3.68, "ωB97M-V": 4.17}, {"member": "(000-1), at a surface C atom", "r²SCAN+rVV10": 4.4, "HSE06-D3(BJ)": 4.46, "rev-vdW-DF2": 4.52, "RPBE": 4.25, "ωB97M-V": 4.67}, {"member": "(0001) with bilayer steps, at a surface C atom at a step's edge", "r²SCAN+rVV10": 4.42, "HSE06-D3(BJ)": 4.49, "rev-vdW-DF2": 4.53, "RPBE": 4.25, "ωB97M-V": 4.68}, {"member": "(0001), at a surface Si atom", "r²SCAN+rVV10": 3.92, "HSE06-D3(BJ)": 3.95, "rev-vdW-DF2": 3.99, "RPBE": 3.71, "ωB97M-V": 4.18}, {"member": "(11-20), at a surface Si atom", "r²SCAN+rVV10": 3.91, "HSE06-D3(BJ)": 3.94, "rev-vdW-DF2": 3.98, "RPBE": 3.7, "ωB97M-V": 4.17}], "agreement": {"margin": 0.03, "all methods but RPBE": {"on_each_member's_sign": {"agree": 5, "disagree": 0}, "on_each_pair's_order": {"agree": 6, "disagree": 0, "too_close_to_tell": 4}}, "all methods": {"on_each_member's_sign": {"agree": 5, "disagree": 0}, "on_each_pair's_order": {"agree": 6, "disagree": 0, "too_close_to_tell": 4}}, "HSE06-D3(BJ) against r²SCAN+rVV10": {"on_each_member's_sign": {"agree": 5, "disagree": 0}, "on_each_pair's_order": {"agree": 6, "disagree": 0, "too_close_to_tell": 4}, "mean_difference": 0.044, "mean_absolute_difference_as_percent_of_the_mean_size": 1.1, "mean_absolute_difference_in_changes_between_members_as_percent_of_their_mean_size": 7.2}, "rev-vdW-DF2 against r²SCAN+rVV10": {"on_each_member's_sign": {"agree": 5, "disagree": 0}, "on_each_pair's_order": {"agree": 6, "disagree": 0, "too_close_to_tell": 4}, "mean_difference": 0.088, "mean_absolute_difference_as_percent_of_the_mean_size": 2.1, "mean_absolute_difference_in_changes_between_members_as_percent_of_their_mean_size": 9.2}, "ωB97M-V against r²SCAN+rVV10": {"on_each_member's_sign": {"agree": 5, "disagree": 0}, "on_each_pair's_order": {"agree": 6, "disagree": 0, "too_close_to_tell": 4}, "mean_difference": 0.264, "mean_absolute_difference_as_percent_of_the_mean_size": 6.4, "mean_absolute_difference_in_changes_between_members_as_percent_of_their_mean_size": 2.0}, "RPBE against r²SCAN+rVV10": {"on_each_member's_sign": {"agree": 5, "disagree": 0}, "on_each_pair's_order": {"agree": 6, "disagree": 0, "too_close_to_tell": 4}, "mean_difference": -0.192, "mean_absolute_difference_as_percent_of_the_mean_size": 4.7, "mean_absolute_difference_in_changes_between_members_as_percent_of_their_mean_size": 11.8}}}]}